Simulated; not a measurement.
{"formula": "AcBeZrN3", "space_group": "P2_1/m", "property": "electric field gradients and quadrupole couplings", "method": {"name": "r²SCAN", "program": "dft", "known_error": "In our tests on 74 crystals, 83 quadrupole couplings of various elements lay typically 10% from the measured ones, and within 25% four times in five, though small ones can be far off."}, "notes": ["The gradients are for atoms at rest. Vzz is the tensor's principal value of largest size. A coupling is the size of eQVzz/h, for the isotope's tabulated quadrupole moment Q (Stone, IAEA, INDC(NDS)-0833, 2021). A site's number counts its element's sites in the structure's order.", "We haven't compared a gradient at Ac with measurement, so the known error doesn't cover it.", "The values leave out spin–orbit coupling."], "caution": "Some of these results are doubtful; see the notes after them.", "values": {"sites": {"Be": {"Vzz_1e21_V_per_m2": -0.47, "asymmetry": 0.11, "isotope": "9Be", "quadrupole_coupling_size_MHz": 0.604, "highest_NQR_line_MHz": 0.303}, "Ac": {"Vzz_1e21_V_per_m2": -43.6, "asymmetry": 0.36}, "Zr": {"Vzz_1e21_V_per_m2": 6.47, "asymmetry": 0.95, "isotope": "91Zr", "quadrupole_coupling_size_MHz": 27.5, "highest_NQR_line_MHz": 7.34}, "N1": {"Vzz_1e21_V_per_m2": 0.55, "asymmetry": 0.0, "Vzz_axis": "towards a neighbouring Zr", "isotope": "14N", "quadrupole_coupling_size_MHz": 0.271, "highest_NQR_line_MHz": 0.204}, "N2": {"Vzz_1e21_V_per_m2": 0.83, "asymmetry": 0.64, "Vzz_axis": "at 74° to its shortest bond (to Be)", "isotope": "14N", "quadrupole_coupling_size_MHz": 0.408, "highest_NQR_line_MHz": 0.371}, "N3": {"Vzz_1e21_V_per_m2": 2.03, "asymmetry": 1.0, "isotope": "14N", "quadrupole_coupling_size_MHz": 1.0, "highest_NQR_line_MHz": 1.0}}}, "structure": {"cell": {"a": 7.081, "b": 3.336, "c": 7.248, "beta": 106.39}, "sites": [["Be", "2e", 0.1052, 0.25, 0.0749], ["Ac", "2e", 0.7362, 0.25, 0.1997], ["Zr", "2e", 0.6656, 0.25, 0.6659], ["N", "2e", 0.337, 0.25, 0.547], ["N", "2e", 0.3547, 0.25, 0.1304], ["N", "2e", 0.9718, 0.25, 0.8408]], "relaxed_in": "r²SCAN", "starting_structure": "a calculated one from the Alexandria database"}, "ground_state": {"method": "r²SCAN", "program": "dft", "energy_above_hull_meV_per_atom": 0, "magnetic_order": "none"}, "notes_on_the_results": {"notes": ["By Löwdin's projections, N1's p orbital along the axis of Vzz holds 1.40 electrons, and the two across it 1.40 each on average; N2's p orbital along the axis of Vzz holds 1.38 electrons, and the two across it 1.41 each on average; N3's p orbital along the axis of Vzz holds 1.35 electrons, and the two across it 1.44 each on average. These counts move charge from anions to cations, so they compare only between sites with like neighbours, and to about 0.03 electron. In our tests an imbalance of under 0.2 electron followed the gradient poorly.", "Where the asymmetry is near 1, Vzz's sign and axis say little.", "The remaining notes are on the crystal's structure and ground state.", "At its size, the gap in r²SCAN is typically 20 to 40% too narrow, by our tests, and can be under half the real one."]}, "run_times": {"this_property": ["r²SCAN single point with electric field gradients (12 atoms, 240 k-points): 31 s on 4 vCPUs (Intel Xeon).", "r²SCAN single point (12 atoms, 240 k-points): 58 s on 4 vCPUs (Intel Xeon).", "Together these used 5.9 vCPU-minutes."]}}